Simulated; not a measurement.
{"formula": "BaTiO3", "space_group": "P6_3/mmc", "property": "relaxed structure and formation energy", "method": {"name": "r²SCAN", "program": "dft", "known_error": "On oxides and halides in our tests, it missed measured formation enthalpies by 0.07 eV per atom and volumes by 1% on average. Its competing phases and elements may have used any of our builds. Put on one zero, their energies agreed within 0.13 meV per atom in nine of ten, but about one magnetic run in fifty ended in another state."}, "notes": ["A learned potential took the relaxation's first steps, and DFT finished it. No distortion of lower symmetry was looked for, except any that an order of spins or orbitals brings, so the crystal may be unstable against one.", "The hull is built from a list of measured and predicted phases of these elements, in the same method. Most of those were relaxed by a learned potential and then loosely by DFT, which in a few left the potential's cell as it was.", "In our tests the cohesive energies of 22 transition metals missed by 0.4 eV per atom on average, and a compound carries its elements' errors in proportion.", "A label such as Ba1 counts that element's sites, in the structure's order.", "A crystal with this formula and space group has been made, but this one began from another, predicted structure, and needn't have the same arrangement of atoms.", "The formation energy is relative to bcc Ba, ω-Ti (lower in r²SCAN than its usual form) and O₂ molecules.", "The gap in r²SCAN is typically 20 to 30% too narrow, by our tests."], "values": {"formation_energy_eV_per_atom": -3.375, "energy_above_hull_meV_per_atom": 33, "cohesive_energy_eV_per_atom": 6.42, "band_gap_eV": 2.25, "gap_is_direct": true, "least_direct_gap_eV": 2.25, "density_g_per_cm3": 5.7, "volume_Å3_per_atom": 13.59, "magnetic_order": "none", "dimensions_of_bonding": 3, "is_polar": false, "nearest_neighbours_Å": {"Ti–O": 1.97, "Ba–O": 2.88}, "neighbours": {"Ba1": "12 O (6 at 2.88 and 6 at 3.00 Å) [BaO₁₂ cuboctahedron]", "Ba2": "12 O (6 at 2.88 and 6 at 2.89 Å) [BaO₁₂ anticuboctahedron]", "Ti": "6 O (3 at 1.97 and 3 at 1.98 Å) [TiO₆ octahedron, angles 81 to 94°]", "O1": "2 Ti at 1.97 Å (180° apart) and 4 Ba (2 at 2.88 and 2 at 2.89 Å)", "O2": "2 Ti at 1.98 Å (83° apart) and 4 Ba (2 at 2.88 and 2 at 3.00 Å)"}, "shortest_distances_of_other_pairs_Å": {"Ti–Ti": 2.63, "Ba–Ti": 3.42}, "lowest_mixture_of_other_formulas": [{"formula": "Ba4Ti3O10", "space_group": "Fmm2", "share_of_atoms": 0.68, "formation_energy_eV_per_atom": -3.355, "structure_is_from": "the Materials Project"}, {"formula": "BaTi2O5", "space_group": "Pnma", "share_of_atoms": 0.32, "formation_energy_eV_per_atom": -3.394, "structure_is_from": "the Materials Project"}], "energy_above_that_mixture_meV_per_atom": -8}, "measured": ["Measured on BaTiO3 (tetragonal, P4mm): band gap 3.3 eV.", "Measured on BaTiO3 (P4mm): band gap 3.3 eV.", "Measured on BaTiO3 (tetragonal perovskite): band gap 3.2 eV (approximate value).", "Measured on BaTiO3 (P4mm): density 6 g/cm³ (300 K).", "Measured on BaTiO3 (tetragonal, P4mm): density 6000 kg/m³, or 6 g/cm³.", "Measured on BaTiO3 (phase not stated): density 6.017 g/cm³ (annealed commercial powder, X-ray diffraction).", "Measured on BaTiO3 (P4mm): formation enthalpy -1659.8 kJ/mol, or -3.4405 eV/atom (298 K).", "Measured on BaTiO3 (P4mm): formation enthalpy -394.8 kcal/mol.", "Measured on BaTiO3 (P4mm): formation enthalpy -1659.8 kJ/mol (298 K).", "Measured on BaTiO3 (tetragonal, P4mm): smallest direct gap 3.13 eV (single crystal, 298 K, from k^2 extrapolation, optical absorption edge).", "Measured on BaTiO3 (tetragonal, P4mm): smallest direct gap 3.05 eV (single crystal, 298 K, from k^2 extrapolation, optical absorption edge).", "Measured on BaTiO3 (R3m): volume 12.85 Å³/atom (diffraction).", "Measured on BaTiO3 (R3m): volume 12.84 Å³/atom (diffraction)."], "structure": {"cell": {"a": 5.757, "c": 9.467}, "sites": [["Ba", "2a", 0, 0, 0], ["Ba", "2c", "1/3", "2/3", 0.25], ["Ti", "4f", "1/3", "2/3", 0.6113], ["O", "6g", 0.5, 0, 0], ["O", "6h", 0.8149, 0.6298, 0.25]], "relaxed_in": "r²SCAN", "before_relaxation": {"source": "a calculated one from the Alexandria database", "space_group": "P6_3/mmc", "cell": {"a": 5.819, "c": 9.558}, "sites": [["Ba", "2a", 0, 0, 0], ["Ba", "2c", "1/3", "2/3", 0.25], ["Ti", "4f", "1/3", "2/3", 0.6115], ["O", "6g", 0.5, 0, 0], ["O", "6h", 0.8149, 0.6298, 0.25]]}}, "notes_on_the_results": {"notes": ["Through its 12 O, Ba1 shares faces with 8 Ba and 6 Ti, and corners with 6 Ba and 6 Ti. Through its 12 O, Ba2 shares faces with 6 Ba and 8 Ti, and corners with 12 Ba. Through its 6 O, Ti shares faces with 7 Ba and 1 Ti, and corners with 3 Ba and 3 Ti (Ti–O–Ti 180°).", "The crystal lies 33 meV per atom above another structure of this formula, a measured one (COD 9016624) in space group R3m. That structure has a formation energy of −3.408 eV per atom and 13.0 Å³ per atom, and is listed with 5 atoms in its primitive cell. On its own mesh of k-points, that structure's gap is 2.9 eV in r²SCAN.", "The BaTi₂O₅ in the mixture lies 4 meV per atom below a measured form, which is in space group C2 (COD 2013673).", "No moments survive from a start with parallel spins.", "The band gap is direct, at Γ."]}, "run_times": {"relaxation_and_ground_state": ["The learned potential PET-MAD, first guess at the structure, which DFT may not use (20 atoms): 14 s on 4 vCPUs (AMD EPYC).", "r²SCAN single point, 2 runs (20 atoms): 16 s (196 k-points) and 19 s (48 k-points, spin-polarised) on 4 vCPUs (AMD EPYC).", "r²SCAN relaxation (20 atoms, 48 k-points, 5 steps): 17 s on 4 vCPUs (AMD EPYC).", "r²SCAN single point with band energies (20 atoms, 48 k-points, bands at 48 k-points): 5 s on 16 vCPUs (AMD EPYC).", "r²SCAN single point with band energies (20 atoms, 48 k-points, bands at 3 k-points): 11 s on 4 vCPUs (AMD EPYC).", "Together these used 6.5 vCPU-minutes."]}}